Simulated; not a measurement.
{"formula": "Cs3ZnH5", "space_group": "I4/mcm", "property": "point defect", "of": {"defect": "Mn on Zn's site"}, "method": {"name": "r²SCAN supercell at one k-point, searched from several starting structures in PBEsol, corrected for its size, and set against HSE06's band edges", "program": "VASP 6.6.1, with our DFT code for the band edges and the permittivity, and pydefect 0.10.1 for the correction", "known_error": "Twenty-nine levels of Ti to Cu, nearly all in tetrahedral semiconductors, were 0.2 eV from measured ones on average, but both in gaps of over 3.5 eV were 0.8 too high; formation energies were 0.5 eV off for Schottky and Frenkel pairs, nearly all in halides, and a like calculation of neutral oxygen vacancies was 0.8 eV off."}, "notes": ["Charges from +3 to −3 were calculated, in a supercell of 72 atoms whose images lie 11.7 Å apart. There, at one mean-value k-point, away from Γ, VASP relaxed 41 defect structures with PBEsol, and then, with r²SCAN, the best at each charge that the defect held. A relaxation stops, often at its first step in the second functional, once it is predicted to gain under 4 meV more in the first or 8 meV in the second, and that gain is counted. One that runs out of steps may have up to 50 meV left. The size correction (after Kumagai and Oba) uses a static permittivity of 8.0 to 8.6 by axis.", "The remaining notes are on the crystal's structure and ground state.", "The gap in r²SCAN is typically 20 to 30% too narrow, by our tests."], "caution": "Some of these results are doubtful; see the notes after them.", "structure": {"cell": {"a": 8.246, "c": 12.206}, "sites": [["Cs", "4a", 0, 0, 0.25], ["Cs", "8h", 0.1781, 0.6781, 0], ["Zn", "4b", 0, 0.5, 0.25], ["H", "4c", 0, 0, 0], ["H", "16l", 0.1149, 0.6149, 0.3297]], "relaxed_in": "r²SCAN", "starting_structure": "a calculated one from the Materials Project"}, "values": {"host_band_gap_eV": 3.71, "stable_charges": [1, 0, -1], "transition_levels": [{"charges": "+1/0", "above_valence_band_eV": 0.3, "below_conduction_band_eV": 3.4}, {"charges": "0/-1", "above_valence_band_eV": 3.5, "below_conduction_band_eV": 0.2}], "formation_energy_with_fermi_level_at_valence_band_top_eV": {"+2": 0.81, "+1": 0.04, "0": 0.34, "-1": 3.85, "-2": 8.0}, "formation_energy_with_fermi_level_in_mid_gap_eV": 0.34, "growth_for_these_energies": {"chemical_potentials_from_elements_at_0_K_eV": {"Mn": 0.0, "Zn": -0.31}, "in_equilibrium_with": ["elemental Cs", "elemental Mn", "solid Cs₂ZnH₄ from the Materials Project"]}, "unpaired_electrons": {"+1": 4, "0": 5, "-1": 4}, "capture_of_a_carrier": {"charge_before": 1, "captures": "electron", "zero_phonon_line_eV": 3.4, "relaxation_energy_eV": 1.6, "mean_phonon_energy_meV": 71, "huang_rhys_factor": null, "classical_barrier_to_nonradiative_capture_eV": 0.51, "emission_peak_if_radiative_eV": 1.8, "emission_width_at_300_K_eV": 0.85}}, "ground_state": {"method": "r²SCAN", "program": "our DFT code", "energy_above_hull_meV_per_atom": 0, "magnetic_order": "none"}, "notes_on_the_results": {"notes": ["Aligned by the mean electrostatic potential, HSE06's valence-band top lies 0.46 eV below r²SCAN's, and its conduction-band bottom 0.15 eV above r²SCAN's, whose gap is 3.10 eV with the supercell's settings. Unless it is said below, a deep level stays put while those edges move, so its depth changes by that edge's shift.", "At a charge of +1, with four unpaired electrons and 96% of the atoms' spin on one Mn, it has 4 H at 1.66 Å, where Zn had 4 H at 1.66 Å, and 4 H atoms have moved 0.6 to 0.7 Å off their sites. At a charge of 0, with five unpaired electrons and 97% of the atoms' spin on one Mn, it has 4 H at 1.77 Å, where Zn had 4 H at 1.66 Å. At a charge of −1, with four unpaired electrons and 97% of the atoms' spin on one Mn, it has 4 H at 1.78 Å, where Zn had 4 H at 1.66 Å.", "By these energies the crystal can't form from H₂ at 1000 K and 1 bar (−0.71 eV for H), so the growth that needs the least of that gas is taken, whether or not it is the best.", "At a charge of +1 the defect can capture an electron from the conduction-band bottom, which frees 3.40 eV. The atoms then move, by 8.0 amu^½ Å in mass-weighted distance, and give 1.60 eV to phonons, so the emission peaks at 1.80 eV. Of that relaxation, 0.36 eV is the correction for the cell's size, mostly for the ions' polarisation beyond it. The motion and its forces are only those within the cell. By the forces that set off that motion, the phonons' mean energy is 71 meV, and so the Huang–Rhys factor is 22. That makes the band 0.79 eV wide at half its height in the cold, and 0.85 eV at 300 K. The two states' parabolas cross 0.51 eV up, which is the classical barrier to capture without light. Any error in HSE06's gap passes into these energies. Stiff modes rule the phonons' mean energy, and far softer ones the atoms' motion, so that Huang–Rhys factor can't be trusted. This isn't the light of a transition within Mn's own d or f shells, which wasn't calculated. In our tests in GaN, this method's emission peaks were 0.15 to 0.9 eV too low.", "At a charge of +2 at least one starting structure didn't settle, or rearranged the whole cell, and is left out. Where Mn has a partly filled d or f shell, its levels are less sure, since r²SCAN misplaces such a shell.", "With the Fermi level at the valence-band top, the formation energy is 12.81 eV at a charge of −3. By these runs that charge is never stable, and in a larger cell the defect may not keep it.", "Elemental Mn is taken as antiferromagnetic, body-centred cubic δ-Mn. That came out below α-Mn, the real form at room temperature, in the collinear magnetic orders that we calculated.", "At a charge of +2, where it isn't stable, the last carriers may be the band's own, which only so small a cell holds near the defect. The level (+1/0) lies inside r²SCAN's own valence band, and would leave the gap if it moved with that edge to HSE06's. Only the nearest neighbours are listed, so longer bonds may be left out. HSE06 often makes so wide a gap too narrow, by a few tenths of an eV or, in the widest, by over 2 eV, so levels may lie further from one edge or both than is given, and one just inside the true gap may be missed. The edges' error also passes into the formation energies of charged states, and of those with a shallow or localised carrier."]}, "run_times": {"this_property": ["Our DFT code, r²SCAN single point (18 atoms, 3×3×3 k-mesh): 7 s on 4 vCPUs (AMD EPYC).", "Our DFT code, HSE06 single point (18 atoms, 16 k-points): 36 s on 16 vCPUs (AMD EPYC).", "Our DFT code, r²SCAN single point with band energies (18 atoms, 75 k-points, bands at 4 k-points): 10 s on 4 vCPUs (AMD EPYC).", "Our DFT code, r²SCAN DFPT Γ-point phonons, permittivity and Born charges with their ground state (18 atoms, 3×3×3 k-mesh, further k-points of its own for the field's response): 28 s on 16 vCPUs (AMD EPYC).", "pydefect, finite-size charge corrections, 43 runs: 2 to 3 s each on 4 vCPUs, summing to 93 s.", "Its runs, timed or not, include those on the perfect crystal, and any on an element, but not those behind its hull of competing phases."]}}